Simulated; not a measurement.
{"formula": "C12H16CaCl2N4O4", "space_group": "C2/c", "property": "refractive index and optical absorption", "method": {"name": "r²SCAN+rVV10 by independent particles, moved to HSE06's gap, without excitons, local fields, phonons or spin–orbit coupling", "program": "dft", "known_error": "In our tests on three crystals of molecules or rare-gas atoms the refractive index was 6 to 9% too high, partly because their relaxed cells are denser than the measured ones."}, "notes": ["Local fields, which are strong in a molecule or a molecular ion, would lower the index most along its bonds, and can halve the birefringence, though they hardly changed a carbonate's.", "The onsets rest on HSE06's gap, which is too narrow in such crystals, and leave out excitons, which lower a real edge and so take back much of that error, or reverse it. In our two tests, that gap lay 0.3 and 0.4 eV above the measured edge of absorption.", "Coordinates of k are in the reciprocal axes of the conventional cell.", "The remaining notes are on the crystal's structure and ground state.", "In a crystal of molecules, the gap in r²SCAN+rVV10 was typically 35 to 45% narrower than by G₀W₀ in our tests."], "values": {"refractive_index_at_long_wavelengths": 1.71, "electronic_permittivity": 2.93, "refractive_index_at_589_nm": 1.75, "refractive_index_at_589_nm_by_polarisation": {"along b": 1.57, "at 43° from a": 1.82, "at 15° from c": 1.84}, "birefringence_at_long_wavelengths": 0.24, "birefringence_at_589_nm": 0.266, "abbe_number": 27, "onset_of_direct_absorption_at_1_per_μm_eV": 4.88, "onset_above_band_gap_eV": 0.04, "onset_of_direct_absorption_at_10_per_μm_eV": 5.0, "direct_absorption_at_589_nm_per_μm": 0, "efficiency_of_an_ideal_solar_cell_0.5_μm_thick_by_direct_absorption_percent": 0.0}, "structure": {"cell": {"a": 21.438, "b": 6.715, "c": 12.701, "beta": 118.21}, "sites": [["Ca", "4e", 0, 0.0509, 0.25], ["C", "8f", 0.1425, 0.4299, 0.9427], ["C", "8f", 0.1567, 0.3954, 0.0598], ["C", "8f", 0.1707, 0.0638, 0.4919], ["C", "8f", 0.1974, 0.4865, 0.9206], ["C", "8f", 0.2265, 0.0272, 0.8685], ["C", "8f", 0.2351, 0.0082, 0.4827], ["O", "8f", 0.0259, 0.2965, 0.144], ["O", "8f", 0.1121, 0.0648, 0.4001], ["N", "8f", 0.1773, 0.1113, 0.5978], ["N", "8f", 0.2212, 0.4167, 0.1535], ["H", "8f", 0.0049, 0.2709, 0.0581], ["H", "8f", 0.0303, 0.4413, 0.151], ["H", "8f", 0.0895, 0.4083, 0.8704], ["H", "8f", 0.1151, 0.3474, 0.0796], ["H", "8f", 0.1327, 0.1503, 0.6022], ["H", "8f", 0.1743, 0.0098, 0.7926], ["H", "8f", 0.1873, 0.4893, 0.3293], ["H", "8f", 0.2242, 0.1102, 0.6757], ["Cl", "8f", 0.0383, 0.2367, 0.6342]], "relaxed_in": "r²SCAN+rVV10", "starting_structure": "a measured one from the Crystallography Open Database"}, "ground_state": {"method": "r²SCAN+rVV10", "program": "dft", "energy_above_hull_meV_per_atom": 157, "magnetic_order": "none"}, "notes_on_the_results": {"notes": ["Every transition is moved up by 0.92 eV, which makes the least direct gap 4.84 eV, as in HSE06. That is also its band gap.", "The transition across r²SCAN+rVV10's least direct gap, at a point near k = (0, 0.26, 0), is forbidden or nearly so: its Kane energy 2|p|²/m is under 0.01 eV. The first transition at that point whose mean Kane energy is 1 eV or more lies 0.34 eV higher.", "Some polarisation reaches 1 per μm at 4.87 eV, and at 5.12 eV all of them do, a spread of 0.25 eV. The first polarisation lies at 27° from c and the last at 57° from c, 85° apart.", "Up to 12 eV, the mean ε₂, smoothed by 0.1 eV, has 5 peaks, of which the lowest in energy and the most prominent are 3.9 at 5.3 eV, 3.6 at 6.2 eV, 2.1 at 6.9 eV and 1.9 at 8.1 eV."]}, "run_times": {"this_property": ["HSE06 single point with band energies (78 atoms, 9 k-points, bands at 8 k-points): 59 s on 32 vCPUs (Intel Xeon).", "r²SCAN+rVV10 single point with independent-particle optics (78 atoms, 24 k-points, 12-point k-mesh for the optics, 334 bands, k·p interpolation between the k-points): 72 s on 16 vCPUs (Intel Xeon).", "r²SCAN+rVV10 single point with independent-particle optics (78 atoms, 24 k-points, 1 k-point for the optics, 129 empty bands): 46 s on 16 vCPUs (Intel Xeon).", "Together these used 63 vCPU-minutes."]}}